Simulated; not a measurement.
{"formula": "Y6PdTe2", "space_group": "P-62m", "property": "plasma frequency and Fermi velocity", "method": {"name": "r²SCAN+rVV10", "program": "The DFT code and BoltzTraP2 26.3.1", "known_error": "In our tests on 28 metals, its plasma frequencies missed the measured ones by 13% in the median and were mostly too high, most of all in the magnets Fe and FeSn, at 1.7 and 2.6 times the measured."}, "notes": ["BoltzTraP2 interpolated the bands from 384 irreducible k-points. The sums over the Fermi surface are at 300 K, without spin–orbit coupling. The plasma frequency is Drude's, unscreened. All electrons are taken to have one mean free path λ, which isn't calculated. Correlations that make electrons heavier are left out.", "These are the figures of the magnetic order that is given, and can change much with that order."], "caution": "The crystal's structure or ground state is in some doubt; see the notes after the results.", "values": {"plasma_frequency_eV": 1.99, "rms_fermi_velocity_1e5_m_per_s": 2.26, "resistivity_times_mean_free_path_1e-16_ohm_m2": 31.3, "lowest_plasma_frequency_eV": 1.21, "highest_plasma_frequency_eV": 2.99, "resistivity_times_mean_free_path_along_best_axis_1e-16_ohm_m2": 14.9, "resistivity_times_mean_free_path_along_worst_axis_1e-16_ohm_m2": 69.6, "spin_polarisation_of_current_percent": 31}, "structure": {"cell": {"a": 8.401, "c": 3.977}, "sites": [["Y", "3f", 0.4023, 0, 0], ["Y", "3g", 0.7544, 0, 0.5], ["Pd", "1a", 0, 0, 0], ["Te", "2d", "1/3", "2/3", 0.5]], "relaxed_in": "r²SCAN+rVV10", "starting_structure": "a calculated one from the Alexandria database"}, "ground_state": {"method": "r²SCAN+rVV10", "program": "dft", "energy_above_hull_meV_per_atom": 22, "magnetic_order": "ferromagnetic", "kind_of_order_is_decided_in_this_method": false}, "notes_on_the_results": {"notes": ["The plasma frequency is 1.21 eV in the ab plane and 2.99 along c, with a root mean square of 1.99.", "The resistivity times λ is 69.6 × 10⁻¹⁶ Ω m² in the ab plane and 14.9 along c, with a harmonic mean of 31.3.", "The mean plasma frequency is 1.61 eV for the majority spin and 1.17 eV for the minority spin, which add in squares. In these sums the two spins have 0.40 and 0.40 states per eV and atom, with root-mean-square velocities of 2.58 and 1.88 × 10⁵ m/s. With one relaxation time, the current's spin polarisation is 31%, in favour of the majority spin.", "The remaining notes are on the crystal's structure and ground state.", "Another structure of this formula, one from the Materials Project in space group Pnma, lies 20 meV per atom below the crystal.", "The magnetic order is undecided, since the lowest states are too close to rank with confidence. DFT often gives a metal weak moments that the real one lacks, so this one's may not be real.", "In its magnetic order, a distortion strains the crystal by up to 0.4% and shifts atoms by up to 0.01 Å, which is averaged out in the structure that is given."]}, "run_times": {"this_property": ["r²SCAN+rVV10 single point with band energies, 5 runs (9 atoms, 468 k-points, spin-polarised): from 61 s (bands at 63 k-points) to 87 s (bands at 384 k-points) on 16 vCPUs (AMD EPYC), summing to 6.1 min.", "BoltzTraP2, band interpolation and Boltzmann transport, 3 runs (9 atoms, 14 bands): from 4 s (152 irreducible k-points) to 5 s (384 irreducible k-points) on 4 vCPUs (AMD EPYC), summing to 14 s.", "Together these used 99 vCPU-minutes."]}}